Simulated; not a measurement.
{"formula": "HfTi3N4", "space_group": "Pm-3m", "property": "lattice thermal conductivity", "of": {"temperature_K": 600}, "method": {"name": "the phonons' Boltzmann equation with three-phonon, four-phonon and isotope scattering but none by electrons, and wave-like tunnelling between branches, on forces from r²SCAN", "program": "The DFT code, phono3py 4.13 and FourPhonon 1.3, with our own scripts for the force constants", "known_error": "In our test on six metals, against the lattice's part in published calculations that have the electrons' scattering, three came within 15% and three were about 2 to 4 times too high, and four carbides and nitrides that we checked for their high values were 4 to 9 times too high."}, "notes": ["The conductivity is the ordered model's. Scattering by disorder is left out, so the disordered alloy's may be several times lower, above all where it mixes unlike masses.", "The conductivity is a mean over directions, for the perfect lattice as it is at 0 K, whether or not that survives to this temperature.", "The force constants were fitted to the forces in 62 randomly displaced supercells, without the long-range forces of Born charges, which need a gap.", "In r²SCAN the crystal has no gap, or one of under 0.1 eV. Heat that electrons carry, which is most of a good metal's, is left out, and so is their scattering of phonons. In our test, InAs, InSb and black phosphorus, whose calculated gaps are under 0.1 eV, came within 13% of their measured conductivities. Cu, TiC and θ-TaN came within 15% of the lattice's part in published calculations that have that scattering, but W was 4 times as high. Al was about 2 to 3.5 times as high as published even without it. TiN, HfN, TaC and NbC, which were checked for their high values, were 4 to 9 times as high as published lattice parts.", "The strongest bonds set the cubic forces' share, which says little of a loosely held atom.", "The carriers' medians are weighted by the heat that each mode carries, and that of the free path needn't be the product of the other two. These medians follow whichever modes still carry the heat, so more scattering can raise them.", "Branches are counted from the lowest at each wavevector.", "The phonons' mesh has 1,331 wavevectors, and a listed mode's share of the heat is that of all its equivalent wavevectors together. The modes nearest Γ also stand for the longer waves that the mesh misses, so their shares, and those of the lowest frequencies, depend on the mesh. The four-phonon rates are sampled at random, so the lifetime and share of a mode that is scattered mostly that way can be far off.", "Tunnelling between branches is in the conductivity, and is left out of the shares of the heat and of the medians. Tunnelling isn't calculated again for any figure in grains, with one isotope or without four-phonon scattering.", "The grains' walls are taken to scatter every phonon.", "The heat capacity and the diffusivity too are the vibrations' alone.", "The supercells' electrons are smeared by 0.2 eV, which weakens any anomaly that comes from the Fermi surface.", "Wavevectors q are in the reciprocal axes of the conventional cell.", "The values leave out spin–orbit coupling."], "caution": "Some of these results are doubtful; see the notes after them.", "values": {"conductivity_W_per_m_K": 11, "isotopically_pure_conductivity_W_per_m_K": 11, "conductivity_in_100_nm_grains_W_per_m_K": 6.6, "lattice_thermal_diffusivity_mm2_per_s": 2.9, "isochoric_heat_capacity_MJ_per_m3_K": 3.8, "heat_carriers": {"median_free_path_nm": 63, "median_speed_km_per_s": 3.9, "median_lifetime_ps": 18, "percent_of_heat_capacity_that_carries_half_the_heat": 0.71}, "frequency_below_which_heat_is_carried_cm-1": {"50%": 103, "90%": 194}, "percent_of_heat_by_frequency_cm-1": {"0 to 50": 19, "50 to 100": 30, "100 to 150": 29, "150 to 200": 13, "200 to 250": 3, "250 to 300": 1, "300 to 350": 0, "350 to 400": 0, "400 to 450": 0, "450 to 500": 1, "over 500": 5}, "percent_of_heat_by_branch": {"1": 39, "2": 15, "3": 28, "4": 4, "5": 5, "6": 2, "7 to 24": 8}, "modes_that_carry_the_most_heat": [{"branch": 3, "at": "q = (1/11, 1/11, 1/11)", "equivalent_wavevectors": 8, "frequency_cm-1": 90, "speed_km_per_s": 7.0, "lifetime_ps": 39, "percent_of_heat": 7.9}, {"branch": 2, "at": "q = (1/11, 0, 0)", "equivalent_wavevectors": 6, "frequency_cm-1": 32, "speed_km_per_s": 4.5, "lifetime_ps": 79, "percent_of_heat": 6.4}, {"branch": 1, "at": "q = (1/11, 0, 0)", "equivalent_wavevectors": 6, "frequency_cm-1": 32, "speed_km_per_s": 4.5, "lifetime_ps": 79, "percent_of_heat": 6.4}, {"branch": 1, "at": "q = (1/11, 1/11, 0)", "equivalent_wavevectors": 12, "frequency_cm-1": 45, "speed_km_per_s": 4.4, "lifetime_ps": 43, "percent_of_heat": 5.9}, {"branch": 1, "at": "q = (3/11, 1/11, 0)", "equivalent_wavevectors": 24, "frequency_cm-1": 94, "speed_km_per_s": 3.5, "lifetime_ps": 32, "percent_of_heat": 3.9}, {"branch": 1, "at": "q = (2/11, 1/11, 0)", "equivalent_wavevectors": 24, "frequency_cm-1": 70, "speed_km_per_s": 4.1, "lifetime_ps": 19, "percent_of_heat": 3.6}, {"branch": 1, "at": "q = (3/11, 2/11, 0)", "equivalent_wavevectors": 24, "frequency_cm-1": 105, "speed_km_per_s": 3.2, "lifetime_ps": 35, "percent_of_heat": 3.5}, {"branch": 3, "at": "q = (1/11, 1/11, 0)", "equivalent_wavevectors": 12, "frequency_cm-1": 76, "speed_km_per_s": 7.3, "lifetime_ps": 8.3, "percent_of_heat": 3.1}], "heat_capacity_weighted_anharmonic_linewidth_percent_of_frequency": 3.6, "cubic_forces_at_classical_thermal_displacements_percent_of_harmonic": 16, "four_phonon_percent_of_heat_carrying_phonons_scattering": 17, "tunnelling_percent_of_conductivity": 3}, "structure": {"cell": {"a": 4.325}, "sites": [["Hf", "1a", 0, 0, 0], ["Ti", "3c", 0, 0.5, 0.5], ["N", "1b", 0.5, 0.5, 0.5], ["N", "3d", 0.5, 0, 0]], "relaxed_in": "r²SCAN", "starting_structure": "an ordered model of a disordered alloy, made by putting other elements into a structure from the Materials Project or the Crystallography Open Database and relaxing it with the learned potential PET-OMat"}, "ground_state": {"method": "r²SCAN", "program": "dft", "energy_above_hull_meV_per_atom": 37, "magnetic_order": "none"}, "notes_on_the_results": {"notes": ["Its phonons live so long that scattering by electrons, which is left out, may well dominate. So the conductivity may be several times too high, and fall too fast with temperature.", "The conductivity would be 38% higher without four-phonon scattering, and unchanged in the relaxation-time approximation. The rise without four-phonon scattering is more than those collisions' share suggests, partly since it rests on modes with little other scattering, which are sampled coarsely.", "Our own correction for the longest sound waves, which phono3py's mesh samples poorly, gives 11% of the conductivity.", "A separate calculation of its harmonic spectrum, by frozen waves, found no imaginary mode at its own wavevectors.", "The remaining notes are on the crystal's structure and ground state.", "Another structure of this formula, one from Alexandria in space group Cmmm, lies 6 meV per atom below the crystal."]}, "run_times": {"this_property": ["Drawing of randomly displaced supercells: 1 s on 4 vCPUs (AMD EPYC).", "r²SCAN single point, 66 runs: from 10 s (24 atoms, 72 k-points) to 60 s (40 atoms, 48 k-points) on 16 vCPUs, summing to 25 min.", "phono3py and FourPhonon, phonon Boltzmann transport with three-phonon scattering and randomly sampled four-phonon processes, after a fit of force constants to given forces (8 atoms, 1,331 three-phonon q-points): 67 s on 16 vCPUs (AMD EPYC).", "Together these used 7.0 vCPU-hours."]}}